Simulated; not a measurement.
{"formula": "LiDyZrS4", "space_group": "Imma", "property": "refractive index and optical absorption", "method": {"name": "r²SCAN by independent particles, moved to HSE06's gap, without excitons, local fields, phonons or spin–orbit coupling", "program": "our DFT code", "known_error": "We have no test with 4f electrons held in the core, and in our tests on 54 other crystals with direct gaps over 1.2 eV, it missed the refractive index measured below the gap by 3% on average."}, "notes": ["The 4f electrons of Dy are held in the core, so every transition from or to them is missing, and the real crystal can absorb light below these onsets.", "The onsets share the error of HSE06's gap. In our tests on six semiconductors with 4f electrons in the core, HSE06's gap was narrower than the measured one, mostly an edge of absorption, by 0.35 eV on average and by up to 0.6.", "The remaining notes are on the crystal's structure and ground state.", "Dy is calculated as trivalent, with its 4f electrons held in the core, so their moment and levels are left out. Its PAW file is pslibrary's, regenerated with an added f projector that was set by agreement with VASP.", "The gap in r²SCAN is typically 20 to 30% too narrow, by our tests."], "caution": "Some of these results are doubtful; see the notes after them.", "structure": {"cell": {"a": 7.561, "b": 7.858, "c": 10.942}, "sites": [["Li", "4e", 0, 0.25, 0.6213], ["Dy", "4a", 0, 0, 0], ["Zr", "4c", 0.25, 0.25, 0.25], ["S", "8h", 0, 0.0232, 0.2496], ["S", "8i", 0.2459, 0.25, 0.016]], "relaxed_in": "r²SCAN", "starting_structure": "a calculated one from the Alexandria database"}, "values": {"refractive_index_at_long_wavelengths": 2.46, "electronic_permittivity": 6.03, "refractive_index_at_589_nm": 2.73, "refractive_index_at_589_nm_by_polarisation": {"along a": 2.85, "along b": 2.58, "along c": 2.75}, "birefringence_at_long_wavelengths": 0.122, "birefringence_at_589_nm": 0.262, "abbe_number": null, "onset_of_direct_absorption_at_1_per_μm_eV": 2.25, "onset_above_band_gap_eV": 0.24, "onset_of_direct_absorption_at_10_per_μm_eV": 2.98, "direct_absorption_at_589_nm_per_μm": 0.38, "efficiency_of_an_ideal_solar_cell_0.5_μm_thick_by_direct_absorption_percent": 16.5}, "ground_state": {"method": "r²SCAN", "program": "our DFT code", "energy_above_hull_meV_per_atom": 4, "magnetic_order_without_4f_moments": "none"}, "notes_on_the_results": {"notes": ["Every transition is moved up by 0.53 eV, which makes the least direct gap 2.01 eV, as in HSE06. That is also its band gap.", "The transition across r²SCAN's least direct gap, at Γ, is weak: its Kane energy 2|p|²/m is 0.21 eV, as a mean over polarisations (0.64 along a, 0.00 along b and 0.00 along c). The first transition at that point whose mean Kane energy is 1 eV or more lies 0.89 eV higher.", "Some polarisation reaches 1 per μm at 2.12 eV, and at 2.42 eV all of them do, a spread of 0.31 eV. By axis, it is first reached at 2.12 eV along a, 2.42 eV along b and 2.36 eV along c.", "Up to 9 eV, the mean ε₂, smoothed by 0.1 eV, has peaks of 7.7 at 3.6 eV and 8.2 at 6.8 eV.", "Light of 589 nm lies above the direct gap, so the index there is the real part of a complex one, which we haven't tested and which can change fast with the wavelength. The mean index rises by 0.2682 from 656 to 486 nm, for an Abbe number of 6.5, which doesn't count, since the crystal absorbs at or near those wavelengths.", "Sunlight (AM1.5G) offers 14.3 mA/cm² above the band gap of 2.01 eV, of which a film 500 nm thick on a mirror, with no reflection at its front, absorbs 10.5. With only the radiative loss of a perfect absorber with that gap, a film's efficiency would be 16.5%."]}, "run_times": {"this_property": ["Our DFT code, HSE06 single point with band energies (14 atoms, 48 k-points, bands at 2 k-points): 2.0 min on 16 vCPUs (Intel Xeon).", "Our DFT code, r²SCAN single point with independent-particle optics (14 atoms, 72 k-points, 36-point k-mesh for the optics, 131 bands, k·p interpolation between the k-points): 1.7 min on 4 vCPUs (Intel Xeon).", "Our DFT code, r²SCAN single point with independent-particle optics (14 atoms, 72 k-points, 1 k-point for the optics, 41 empty bands): 26 s on 4 vCPUs (Intel Xeon).", "Together these used 40 vCPU-minutes."]}}